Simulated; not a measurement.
{"formula": "Fe3Ga", "space_group": "Pm-3m", "property": "electric field gradients and quadrupole couplings", "method": {"name": "r²SCAN", "program": "dft", "known_error": "In our tests on 74 crystals, none a known magnet or with a U, 83 quadrupole couplings lay typically 10% from the measured ones, but small ones can be far off, and in four salts with nearly degenerate d orbitals Fe's Mössbauer splittings were mostly 1.6 to 3 times too large."}, "notes": ["The gradients are for atoms at rest. Vzz is the tensor's principal value of largest size.", "The gradients are those of the magnetic state, whose order, uneven filling of the orbitals or slight distortion can give a site a gradient or an asymmetry that the structure's symmetry forbids. Where it makes a site's atoms differ, the largest is given.", "The remaining notes are on the crystal's structure and ground state.", "r²SCAN can give a metal moments that are too large, or that the real one lacks, and can choose the wrong order."], "caution": "The crystal's structure or ground state is in some doubt; see the notes after the results.", "values": {"sites": {"Fe": {"Vzz_1e21_V_per_m2": -5.89, "asymmetry": 0.0, "Vzz_axis": "along ⟨100⟩"}, "Ga": {"Vzz_1e21_V_per_m2": 0.0}}}, "structure": {"cell": {"a": 3.642}, "sites": [["Fe", "3c", 0, 0.5, 0.5], ["Ga", "1a", 0, 0, 0]], "relaxed_in": "r²SCAN", "starting_structure": "a measured one from the Crystallography Open Database"}, "ground_state": {"method": "r²SCAN", "program": "dft", "energy_above_hull_meV_per_atom": 0, "magnetic_order": "ferromagnetic"}, "notes_on_the_results": {"notes": ["By Löwdin's projections, Fe's d orbitals hold 6.78 electrons, and dxy + dx²−y² − (dxz + dyz)/2 − dz² is −0.11, with z along the axis of Vzz. These counts move charge from anions to cations, so they compare only between sites with like neighbours, and to about 0.03 electron. A positive imbalance makes Vzz more positive, but uneven p orbitals, which aren't counted, often outweigh it.", "The remaining notes are on the crystal's structure and ground state.", "Only estimates put some other structures of this formula higher, so one may still be lower. They rest partly on a stored DFT result in the DFT code's r²SCAN, and partly on a structure that a learned potential relaxed, and DFT didn't."]}, "run_times": {"this_property": ["r²SCAN single point with electric field gradients (4 atoms, 21,296 k-points, spin-polarised): 15 s on 16 vCPUs (AMD EPYC).", "r²SCAN single point with electric field gradients (4 atoms, 8,788 k-points, spin-polarised): 41 s on 4 vCPUs (AMD EPYC).", "r²SCAN single point (4 atoms, 4,394 k-points, spin-polarised): 39 s on 4 vCPUs (Intel Xeon).", "Together these used 9.3 vCPU-minutes."]}}